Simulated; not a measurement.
{"formula": "KNa2AuO2", "space_group": "Pnnm", "property": "spin–orbit splittings at the band edges", "method": {"name": "r²SCAN with spin–orbit coupling", "program": "dft", "known_error": "In our tests on 11 semiconductors with no atom heavier than tellurium, r²SCAN's split-off energies were typically 5% under the measured ones (in Carrier and Wei, arXiv:cond-mat/0403409), while its gaps are usually too narrow, and its spin splittings have had only one test against measurement (Sakano et al., arXiv:1205.3005)."}, "notes": ["The bands, and so the gap, were made self-consistent with spin–orbit coupling, with no atom moved.", "The crystal has an inversion, which with time reversal keeps every level twofold, so no band's spins are split.", "Coordinates of k are in the reciprocal axes of the conventional cell.", "The remaining notes are on the crystal's structure and ground state.", "In our tests on compounds of Rh, Ir, Pd, Pt or Au with oxygen or a halogen, the gap in r²SCAN was typically 30 to 50% narrower than HSE06's, which may itself be too wide.", "With spin–orbit coupling a gap in r²SCAN is usually too narrow, so it needn't be nearer the real one than the gap without."], "structure": {"cell": {"a": 5.476, "b": 10.006, "c": 3.914}, "sites": [["K", "2a", 0, 0, 0], ["Na", "4g", 0.4104, 0.2304, 0], ["Au", "2c", 0, 0.5, 0], ["O", "4g", 0.249, 0.6477, 0]], "relaxed_in": "r²SCAN", "starting_structure": "a measured one from the Crystallography Open Database"}, "values": {"r²SCAN_gap_without_the_coupling_eV": 2.57, "r²SCAN_gap_with_the_coupling_eV": 2.46, "valence_top_at": "zone-boundary point k = (0.5, 0.5, 0)", "conduction_bottom_at": "near k = (0.19, 0, 0)", "valence_spin_splitting_meV": 0, "valence_spin_splitting_coefficient_α_eV_Å": 0, "conduction_spin_splitting_meV": 0, "conduction_spin_splitting_coefficient_α_eV_Å": 0}, "ground_state": {"method": "r²SCAN", "program": "dft", "energy_above_hull_meV_per_atom": 0, "magnetic_order": "none"}, "notes_on_the_results": {"notes": ["Without the coupling, neither edge is a threefold level that lies clear of the other bands, so no split-off energy is given."]}, "run_times": {"this_property": ["r²SCAN+SOC single point with band energies (12 atoms, 48 k-points, with a search for the band edges over many further k-points): 11 s on 16 vCPUs (AMD EPYC)."]}}